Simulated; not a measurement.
{"formula": "InCrVF6", "space_group": "P312", "property": "piezoelectric response", "method": {"name": "r²SCAN+U (U = 1 eV on Cr and 1 eV on V), from the Berry phases and stresses of strained cells, the Born charges and the vibrations at Γ, at 0 K, with those charges from Berry phases, and with the electronic permittivity in HSE06, in its magnetic order", "program": "dft", "known_error": "In our tests of r²SCAN on three crystals like wurtzite, d₃₃ was 2 to 20% from the measured one, and a soft crystal's coefficients, or those whose electrons' and atoms' parts largely cancel, can be much further off; none of those tests was on a magnet."}, "notes": ["Perturbation theory here doesn't take r²SCAN with spin, so the electronic permittivity, on which k² and g rest in part, is HSE06's. In our tests HSE06's electronic permittivity was 5% below the measured one in MnO, and 7 to 25% below PBEsol+U's in four oxides.", "The coefficients are the independent ones of one domain, in Voigt's notation, with x along a and y in the plane of a and b. e is for a held strain, and d for a free crystal. Both change sign in the inverted crystal.", "The remaining notes are on the crystal's structure and ground state.", "In our tests on five chlorides and bromides, the gap in r²SCAN with a U was up to 1.5 eV too narrow. We have tested no fluoride, whose gap may be several eV too narrow.", "r²SCAN+U can choose the wrong magnetic order, or give one to a crystal that really has none."], "caution": "The crystal's structure or ground state is in some doubt; see the notes after the results.", "values": {"largest_longitudinal_e_C_per_m2": 0.1, "largest_longitudinal_d_pC_per_N": 3.1, "largest_shear_d_pC_per_N": 6.2, "size_of_hydrostatic_d_pC_per_N": 0.0, "largest_longitudinal_g_mV_m_per_N": 46.2, "largest_thickness_coupling_k2_percent": 0.2, "largest_shear_thickness_coupling_k2_percent": 0.9, "largest_clamped_film_e31f_C_per_m2": 0.16, "largest_harvesting_figure_GPa": 0.37, "e_C_per_m2": {"e14": -0.02, "e22": -0.1}, "d_pC_per_N": {"d14": 0.3, "d22": -3.1}, "elastic_constants_GPa": {"C11": 77.6, "C12": 45.7, "C13": 26.4, "C33": 41.1, "C44": 10.2, "C15": 3.1}}, "structure": {"cell": {"a": 5.359, "c": 5.927}, "sites": [["In", "1a", 0, 0, 0], ["Cr", "1d", "1/3", "2/3", 0.5], ["V", "1f", "2/3", "1/3", 0.5], ["F", "6l", 0.0229, 0.3783, 0.3214]], "relaxed_in": "r²SCAN+U (U = 1 eV on Cr and 1 eV on V)", "starting_structure": "a calculated one from the Alexandria database"}, "ground_state": {"method": "r²SCAN+U", "program": "dft", "energy_above_hull_meV_per_atom": 43, "magnetic_order": "ferromagnetic", "kind_of_order_is_decided_in_this_method": false}, "notes_on_the_results": {"notes": ["The longitudinal e is largest in size along the lattice's [1 −1 0], at −0.10 C/m². Of that, −0.04 comes from the electrons with the atoms held, and −0.06 from the atoms' shifts, to which the vibration at 409 cm⁻¹ (97% F, by kinetic energy) gives −0.11.", "A plate's most nearly longitudinal thickness vibration has a coupling k² of up to 0.2%, with the plate's normal along the lattice's [1 −1 0]. Along it, the static permittivity with the cell held is 7.5, and the stiffness against stretching is 78 GPa. A shear thickness vibration's k² is up to 0.9%, with the normal along a. Its motion is along (x, y, z) = (0.00, 1.00, 0.00), with an e of 0.10 C/m² in size and a stiffness at zero field of 15.9 GPa. The static permittivity along that normal is 7.5.", "In a film that its substrate holds in the plane, the transverse coefficient e₃₁,f, which is the charge on its faces for a stretch in the plane, is up to 0.16 C/m² in size, with the film's normal along the lattice's [1 −1 0]. With that normal, e₃₁,f is +0.16 C/m² for a stretch along (x, y, z) = (0.50, 0.86, −0.10), against +0.03 for one across that. Of the +0.16, +0.05 comes from the electrons with the atoms held, and +0.11 from the atoms' shifts, to which the vibration at 409 cm⁻¹ (97% F, by kinetic energy) gives +0.14. The harvesting figure e₃₁,f²/ε is up to 0.37 GPa, with the normal along the lattice's [1 −1 0], where the film's relative permittivity is 7.6.", "In size, the largest longitudinal d is 3.1 pC/N, along the lattice's [1 −1 0]. The largest voltage coefficient g of a plate with electrodes on its faces, which is d over the free crystal's permittivity, both along its normal, is 46.2 mV m/N, along the lattice's [1 −1 0]. The largest shear coefficient of any cut is 6.2 pC/N in size, with the field along a, and the shear in a plane that contains the field. The crystal isn't polar, so an equal pressure on all sides gives no polarisation.", "For comparison, the crystal was relaxed again and calculated wholly in PBEsol, with a U of 2.8 eV on Cr and 2.4 eV on V. Its volume there is 1.2% smaller. Its gap on the k-mesh is then 1.10 eV. That gives a largest longitudinal e of 0.08 C/m² and d of 2.3 pC/N. That relaxation, and any run in PBEsol with phonons or Berry phases, count in this record's times, but not in its values.", "The remaining notes are on the crystal's structure and ground state.", "The magnetic order is undecided, since the lowest states are too close to rank with confidence.", "The gap depends on the order: in r²SCAN+U and on the same k-points, another state, with opposed spins and no net moment, has a gap that is 0.16 eV wider."]}, "run_times": {"this_property": ["r²SCAN+U finite-difference Γ-point phonons with their ground state, 2 runs (9 atoms, spin-polarised): 2.7 min (192 k-points) and 11 min (9×9×9 k-mesh) on 16 vCPUs (Intel Xeon).", "r²SCAN+U single point with Berry-phase polarisation, 6 runs (9 atoms, spin-polarised): from 42 s (7×7×7 k-mesh) to 80 s (6×6×6 k-mesh) on 4 vCPUs (Intel Xeon), summing to 6.6 min.", "r²SCAN+U single point with Berry-phase polarisation, 9 runs (9 atoms, 7×7×7 k-mesh, spin-polarised): 32 to 60 s each on 16 vCPUs, summing to 6.6 min.", "HSE06 single point (9 atoms, 4×4×4 k-mesh, spin-polarised): 34 s on 16 vCPUs (Intel Xeon).", "HSE06 DFPT permittivity and Born charges with their ground state (9 atoms, 4×4×4 k-mesh, further k-points of its own for the field's response, spin-polarised): 3.4 min on 32 vCPUs (Intel Xeon).", "PBEsol+U single point (9 atoms, 81 k-points, spin-polarised): 13 s on 4 vCPUs (Intel Xeon).", "PBEsol+U relaxation (9 atoms, 81 k-points, spin-polarised, 6 steps): 32 s on 4 vCPUs (Intel Xeon).", "PBEsol+U relaxation (9 atoms, 7×7×7 k-mesh, spin-polarised, 2 steps): 6 s on 16 vCPUs (AMD EPYC).", "PBEsol+U single point with band energies, 3 runs (9 atoms, 7×7×7 k-mesh, spin-polarised): from 40 s (bands at 25 k-points) to 56 s (bands at 63 k-points) on 4 vCPUs (Intel Xeon), summing to 2.3 min.", "PBEsol+U DFPT Γ-point phonons, permittivity and Born charges with their ground state (9 atoms, 192 k-points, further k-points of its own for the field's response, spin-polarised): 62 s on 16 vCPUs (Intel Xeon).", "PBEsol+U single point with Berry-phase polarisation, 5 runs (9 atoms, 6×6×6 k-mesh, spin-polarised): 22 to 39 s each on 4 vCPUs (Intel Xeon), summing to 2.8 min.", "Together these used 8.4 vCPU-hours."]}}